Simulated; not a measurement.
{"formula": "RbNaLiBr3", "space_group": "C2/m", "property": "band gap", "method": {"name": "HSE06, without phonons or spin–orbit coupling, but for the values that name the coupling", "program": "dft"}, "notes": ["The change that spin–orbit coupling makes to the gap is from HSE06 made self-consistent with it."], "values": {"band_gap_eV": 5.36, "gap_type": "direct", "valence_top_at": "Γ", "conduction_bottom_at": "Γ", "least_direct_gap_eV": 5.36, "band_gap_with_spin_orbit_eV": 5.21, "least_direct_gap_with_spin_orbit_eV": 5.21}, "structure": {"cell": {"a": 19.929, "b": 4.395, "c": 8.294, "beta": 101.35}, "sites": [["Rb", "4i", 0.1409, 0, 0.4434], ["Na", "4i", 0.1687, 0, 0.9537], ["Li", "4i", 0.4785, 0, 0.1595], ["Br", "4i", 0.0389, 0, 0.7204], ["Br", "4i", 0.2814, 0, 0.2425], ["Br", "4i", 0.398, 0, 0.8806]], "relaxed_in": "r²SCAN+rVV10", "starting_structure": "a calculated one from the Alexandria database"}, "ground_state": {"method": "r²SCAN+rVV10", "program": "dft", "energy_above_hull_meV_per_atom": 36, "band_gap_eV": 4.73, "magnetic_order": "none"}, "notes_on_the_results": {"on_the_method": {"known_error": "In our tests on ten ionic halides to which it gave 4 to 6 eV, HSE06 was 1.1 to 2.6 eV narrower than the measured band gap."}}, "run_times": {"this_property": ["HSE06 single point with band energies, 2 runs (12 atoms, bands at 6 k-points): 22 s (25 k-points) and 22 s (15 k-points) on 16 vCPUs.", "r²SCAN+SOC single point with band energies (12 atoms, 25 k-points, with a search for the band edges over many further k-points): 5 s on 16 vCPUs (AMD EPYC).", "HSE06+SOC single point (12 atoms, 15 k-points): 39 s on 16 vCPUs (AMD EPYC).", "r²SCAN single point, 2 runs (12 atoms): 7 s (36 k-points) and 20 s (120 k-points) on 4 vCPUs (Intel Xeon).", "r²SCAN single point with band energies (12 atoms, 36 k-points, bands at 77 k-points): 13 s on 16 vCPUs (Intel Xeon).", "r²SCAN single point with band energies (12 atoms, 36 k-points, bands at 14 k-points): 10 s on 4 vCPUs (Intel Xeon).", "Together these used 29 vCPU-minutes."]}}